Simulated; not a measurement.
{"formula": "CaAl2As2", "space_group": "R-3m", "property": "large polarons", "method": {"name": "r²SCAN, by Fröhlich's model and Feynman's solution of it, from the band masses, the Born charges and the vibrations at Γ", "program": "dft", "known_error": "In our tests on six simple semiconductors and halides, the electrons' coupling lay within 20% of the value that follows from measurements in five (listed by Devreese, arXiv:cond-mat/0004497) and was half of it in CuCl (whose measured phonon we took from memory), and holes, edges of d or f bands and compounds of Pb, Bi or Po weren't tested."}, "notes": ["Spin–orbit coupling is left out. Where an edge is made of the levels of As, other than s levels, it can change that carrier's mass severalfold, and the other values change with the mass.", "Masses are in electron masses, at the polar phonons' energy from each band edge, and α is the Fröhlich coupling. The model leaves out short-range forces, which can trap a carrier whatever its α.", "Here k is in the reciprocal vectors of the cell that is given."], "caution": "Some of these results are doubtful; see the notes after them.", "structure": {"cell": {"a": 3.976, "c": 25.49}, "sites": [["Ca", "3a", 0, 0, 0], ["Al", "6c", 0, 0, 0.4497], ["As", "6c", 0, 0, 0.2577]], "relaxed_in": "r²SCAN", "starting_structure": "a calculated one, made by putting other elements into a structure from the Materials Project or the Crystallography Open Database and relaxing it with the learned potential PET-OMat"}, "values": {"electron_frohlich_coupling": 0.5, "electron_polaron_binding_meV": 17, "electron_polaron_mass_m_e": 0.39, "hole_frohlich_coupling": 0.344, "hole_polaron_binding_meV": 12, "hole_polaron_mass_m_e": 0.22, "mean_longitudinal_polar_phonon_meV": 34}, "ground_state": {"method": "r²SCAN", "program": "dft", "energy_above_hull_meV_per_atom": 34, "magnetic_order": "none"}, "notes_on_the_results": {"notes": ["ε∞ is 9.74 and ε₀ is 14.6, and 1/ε∞ − 1/ε₀, as a mean over directions, is 0.0343. The longitudinal polar modes that screen most lie between 20 and 41 meV.", "Electrons, at the zone-boundary point k = (0, 0.5, 1): the conductivity mass is 0.35, and α uses ⟨√m⟩² = 0.52. Summed over the polar modes, α is 0.50, and with a mean phonon of 34 meV the length √(ħ/2mω) is 14.8 Å. The polaron is bound by 17.0 meV, and its mass is 0.39. With the band's anisotropy, the coupling is taken to add to the polaron's mass as α = 0.74 would in a round band. By direction and band, the masses run from about 0.13 to 1.7 or more, so one mass stands for them only roughly.", "Holes, at the zone-boundary point k = (0, 0, 1.5): the conductivity mass is 0.20, and α uses ⟨√m⟩² = 0.25. Summed over the polar modes, α is 0.34, and with a mean phonon of 34 meV the length √(ħ/2mω) is 21.1 Å. The polaron is bound by 11.8 meV, and its mass is 0.22. With the band's anisotropy, the coupling is taken to add to the polaron's mass as α = 0.44 would in a round band. By direction and band, the masses run from about 0.091 to 0.50 or more, so one mass stands for them only roughly.", "With so narrow a calculated gap, ε∞ and a light band's mass can be far off, and the polarons' values with them.", "The remaining notes are on the crystal's structure and ground state.", "In r²SCAN, a gap as narrow as this crystal's is often half the real one, or less."]}, "run_times": {"this_property": ["r²SCAN DFPT Γ-point phonons, permittivity and Born charges with their ground state (5 atoms, 242 k-points, 675-point k-mesh for the density and further k-points of its own for the field's response): 59 s on 16 vCPUs (Intel Xeon).", "r²SCAN single point with band energies, 2 runs (5 atoms, 242 k-points): 9 s (bands at 56 k-points) and 14 s (bands at 98 k-points) on 4 vCPUs (Intel Xeon).", "Together these used 17 vCPU-minutes."]}}